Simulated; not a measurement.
{"material": "amorphous Hf₀.₆In₀.₄O₁.₈ on GaN", "family": "amorphous insulators on GaN and silicon carbide", "design": {"channel": "GaN", "host": "Hf", "guest": "In", "share": 0.4, "nitrogen": 0}, "what": "one periodic stack of amorphous Hf₀.₆In₀.₄O₁.₈ and GaN(0001), with two interfaces", "formula": "Ga120Hf24In16H18N120O81", "method": "Quenched from the melt with the learned potential PET-MAD, and partly relaxed in r²SCAN with the channel's inner planes held. The barriers use this stack's line-up, HSE06 edges for the channel, and dielectric-dependent PBE0 edges for the vibrating glass. The channel is two mirrored halves, whose backs are capped with hydrogen and face each other across a gap.", "check_against_measurements": {"summary": "Barriers for holes were compared with 18 photoemission values from three groups, mostly of simple oxides on GaN. A change of insulator within one group's values was 0.63 eV off, against 1.03 eV for predicting no change, but among the metal oxides alone it was hardly better than predicting no change. Barriers for electrons failed the same check (1.6 eV off, no better than no change), and oxynitrides, the interface's own dipole and the other properties are unchecked.", "properties": {"barrier for holes": {"bar": "missed, with an error in a change of 0.63 eV, where 0.5 was allowed and predicting no change gives 1.03", "least_change_taken_as_resolved": "0.65 eV"}}, "failed": {"barrier for electrons": "an error in a change of 1.63 eV, against a bar of 0.50 and 1.60 for predicting no change"}}, "known_limit": "Against 12 measured cases on GaN and SiC, ten of this method's conduction edges were within about 0.8 eV, as often high as low. MgO's was about 3 eV too low, and that of an oxide of Al and Ti 1.5 eV too high. So a change in the barrier for electrons between insulators was no better than predicting none.", "caveats": ["By our own rule, a cell is partly crystallised if its cations' strongest Bragg peak is over half a perfect crystal's. Glassy ones have 0.15 to 0.4 of it, and some lie between.", "The hybrid's gaps of these glasses can miss those of real films by about 2 eV either way. Silica's is 9.9 eV against a measured 8.9 (Afanas'ev and Stesmans, 2000), and MgO's barriers on GaN are 2.3 eV for holes and 0.1 for electrons, against a measured 1.2 and 2.8 (Supardan and colleagues, 2019)."], "against_photoemission": "This very pair wasn't compared. In the check's HfO₂ on GaN, the barrier for holes is 0.31 eV above the median of 2 series of measurements (whose values span 1.3 eV). This design may miss by another amount.", "quench_ps": 13.8, "partly_crystallised": false, "strongest_bragg_peak_of_the_cations": 0.415, "barriers_ev": {"electrons": 0.121, "holes": 1.253}, "r2scan_gap_at_one_k_point_ev": 2.321, "largest_force_left_ev_angstrom": 0.07, "structure_from_learned_potential": {"lattice_angstrom": [[9.567, 5.524, 0.0], [-9.567, 5.524, 0.0], [0.0, 0.0, 45.926]], "sites_fractional": [["Ga", 0.996, 0.5016, 0.6097], ["Ga", 0.1657, 0.8347, 0.611], ["Ga", 0.0014, 0.002, 0.6123], ["Ga", 0.1651, 0.334, 0.6098], ["Ga", 0.3304, 0.6664, 0.61], ["Ga", 0.3325, 0.1686, 0.6117], ["Ga", 0.4968, 0.4992, 0.61], ["Ga", 0.6666, 0.8352, 0.6112], ["Ga", 0.5002, 0.9991, 0.6108], ["Ga", 0.6646, 0.3335, 0.6114], ["Ga", 0.833, 0.6692, 0.6103], ["Ga", 0.8303, 0.1663, 0.6129], ["N", 0.1632, 0.668, 0.5963], ["N", 0.333, 0.0013, 0.5977], ["N", 0.1651, 0.1666, 0.597], ["N", 0.332, 0.5011, 0.5961], ["N", 0.5, 0.8319, 0.5967], ["N", 0.4982, 0.3322, 0.5968], ["N", 0.6652, 0.6676, 0.5974], ["N", 0.835, 0.0024, 0.5978], ["N", 0.6652, 0.167, 0.5973], ["N", 0.83, 0.5016, 0.5965], ["N", 1.0, 0.8353, 0.597], ["N", 0.9962, 0.3333, 0.5976], ["Ga", 0.1661, 0.667, 0.5542], ["Ga", 0.3335, 0.0004, 0.5548], ["Ga", 0.1664, 0.1661, 0.5546], ["Ga", 0.3333, 0.5003, 0.5541], ["Ga", 0.5003, 0.8331, 0.5544], ["Ga", 0.4998, 0.3328, 0.5545], ["Ga", 0.6665, 0.667, 0.5546], ["Ga", 0.8341, 0.0008, 0.5551], ["Ga", 0.6668, 0.1668, 0.5548], ["Ga", 0.8326, 0.5001, 0.5543], ["Ga", 0.0003, 0.8339, 0.5546], ["Ga", 0.999, 0.3328, 0.5548], ["N", 0.0, 0.5, 0.5404], ["N", 0.1667, 0.8333, 0.5404], ["N", 0.0, 0.0, 0.5404], ["N", 0.1667, 0.3333, 0.5404], ["N", 0.3333, 0.6667, 0.5404], ["N", 0.3333, 0.1667, 0.5404], ["N", 0.5, 0.5, 0.5404], ["N", 0.6667, 0.8333, 0.5404], ["N", 0.5, 0.0, 0.5404], ["N", 0.6667, 0.3333, 0.5404], ["N", 0.8333, 0.6667, 0.5404], ["N", 0.8333, 0.1667, 0.5404], ["Ga", 0.0, 0.5, 0.4978], ["Ga", 0.1667, 0.8333, 0.4978], ["Ga", 0.0, 0.0, 0.4978], ["Ga", 0.1667, 0.3333, 0.4978], ["Ga", 0.3333, 0.6667, 0.4978], ["Ga", 0.3333, 0.1667, 0.4978], ["Ga", 0.5, 0.5, 0.4978], ["Ga", 0.6667, 0.8333, 0.4978], ["Ga", 0.5, 0.0, 0.4978], ["Ga", 0.6667, 0.3333, 0.4978], ["Ga", 0.8333, 0.6667, 0.4978], ["Ga", 0.8333, 0.1667, 0.4978], ["N", 0.1667, 0.6667, 0.4839], ["N", 0.3333, 1.0, 0.4839], ["N", 0.1667, 0.1667, 0.4839], ["N", 0.3333, 0.5, 0.4839], ["N", 0.5, 0.8333, 0.4839], ["N", 0.5, 0.3333, 0.4839], ["N", 0.6667, 0.6667, 0.4839], ["N", 0.8333, 1.0, 0.4839], ["N", 0.6667, 0.1667, 0.4839], ["N", 0.8333, 0.5, 0.4839], ["N", 0.0, 0.8333, 0.4839], ["N", 1.0, 0.3333, 0.4839], ["Ga", 0.1667, 0.6667, 0.4413], ["Ga", 0.3333, 1.0, 0.4413], ["Ga", 0.1667, 0.1667, 0.4413], ["Ga", 0.3333, 0.5, 0.4413], ["Ga", 0.5, 0.8333, 0.4413], ["Ga", 0.5, 0.3333, 0.4413], ["Ga", 0.6667, 0.6667, 0.4413], ["Ga", 0.8333, 1.0, 0.4413], ["Ga", 0.6667, 0.1667, 0.4413], ["Ga", 0.8333, 0.5, 0.4413], ["Ga", 0.0, 0.8333, 0.4413], ["Ga", 1.0, 0.3333, 0.4413], ["N", 0.0, 0.5, 0.4273], ["N", 0.1667, 0.8333, 0.4273], ["N", 0.0, 0.0, 0.4273], ["N", 0.1667, 0.3333, 0.4273], ["N", 0.3333, 0.6667, 0.4273], ["N", 0.3333, 0.1667, 0.4273], ["N", 0.5, 0.5, 0.4273], ["N", 0.6667, 0.8333, 0.4273], ["N", 0.5, 0.0, 0.4273], ["N", 0.6667, 0.3333, 0.4273], ["N", 0.8333, 0.6667, 0.4273], ["N", 0.8333, 0.1667, 0.4273], ["Ga", 0.0, 0.5, 0.3847], ["Ga", 0.1667, 0.8333, 0.3847], ["Ga", 0.0, 0.0, 0.3847], ["Ga", 0.1667, 0.3333, 0.3847], ["Ga", 0.3333, 0.6667, 0.3847], ["Ga", 0.3333, 0.1667, 0.3847], ["Ga", 0.5, 0.5, 0.3847], ["Ga", 0.6667, 0.8333, 0.3847], ["Ga", 0.5, 0.0, 0.3847], ["Ga", 0.6667, 0.3333, 0.3847], ["Ga", 0.8333, 0.6667, 0.3847], ["Ga", 0.8333, 0.1667, 0.3847], ["N", 0.1667, 0.6667, 0.3708], ["N", 0.3333, 1.0, 0.3708], ["N", 0.1667, 0.1667, 0.3708], ["N", 0.3333, 0.5, 0.3708], ["N", 0.5, 0.8333, 0.3708], ["N", 0.5, 0.3333, 0.3708], ["N", 0.6667, 0.6667, 0.3708], ["N", 0.8333, 1.0, 0.3708], ["N", 0.6667, 0.1667, 0.3708], ["N", 0.8333, 0.5, 0.3708], ["N", 0.0, 0.8333, 0.3708], ["N", 1.0, 0.3333, 0.3708], ["H", 0.3333, 1.0, 0.3486], ["H", 0.1667, 0.1667, 0.3486], ["H", 0.3333, 0.5, 0.3486], ["H", 0.5, 0.8333, 0.3486], ["H", 0.6667, 0.6667, 0.3486], ["H", 0.6667, 0.1667, 0.3486], ["H", 0.8333, 0.5, 0.3486], ["H", 0.0, 0.8333, 0.3486], ["H", 1.0, 0.3333, 0.3486], ["Ga", 0.9992, 0.499, 0.0001], ["Ga", 0.1713, 0.8316, 0.0008], ["Ga", 0.9996, 0.997, 0.9998], ["Ga", 0.1655, 0.3287, 0.0012], ["Ga", 0.3352, 0.6664, 0.0006], ["Ga", 0.3347, 0.1657, 0.0005], ["Ga", 0.5025, 0.4968, 0.9989], ["Ga", 0.6679, 0.8325, 0.9979], ["Ga", 0.5025, 0.9987, 0.0007], ["Ga", 0.6679, 0.3304, 0.0014], ["Ga", 0.8305, 0.6613, 0.9987], ["Ga", 0.8373, 0.1661, 0.0006], ["N", 0.1684, 0.6656, 0.0146], ["N", 0.337, 0.0008, 0.0144], ["N", 0.1655, 0.1625, 0.0144], ["N", 0.3348, 0.4975, 0.013], ["N", 0.5027, 0.8316, 0.0139], ["N", 0.5, 0.3311, 0.0144], ["N", 0.6658, 0.6656, 0.013], ["N", 0.8343, 0.997, 0.0139], ["N", 0.6695, 0.1641, 0.0141], ["N", 0.8332, 0.4997, 0.0144], ["N", 0.9999, 0.8289, 0.0124], ["N", 0.0011, 0.3322, 0.0145], ["Ga", 0.1668, 0.6664, 0.0567], ["Ga", 0.3341, 0.0004, 0.0567], ["Ga", 0.1664, 0.1658, 0.0567], ["Ga", 0.334, 0.4998, 0.0561], ["Ga", 0.5009, 0.833, 0.0563], ["Ga", 0.4999, 0.3333, 0.0566], ["Ga", 0.6665, 0.6668, 0.0558], ["Ga", 0.8332, 0.9992, 0.0563], ["Ga", 0.6672, 0.1663, 0.0566], ["Ga", 0.8337, 0.5006, 0.0565], ["Ga", 0.9996, 0.8324, 0.0559], ["Ga", 0.0, 0.3333, 0.0567], ["N", 0.0, 0.5, 0.0705], ["N", 0.1667, 0.8333, 0.0705], ["N", 0.0, 0.0, 0.0705], ["N", 0.1667, 0.3333, 0.0705], ["N", 0.3333, 0.6667, 0.0705], ["N", 0.3333, 0.1667, 0.0705], ["N", 0.5, 0.5, 0.0705], ["N", 0.6667, 0.8333, 0.0705], ["N", 0.5, 0.0, 0.0705], ["N", 0.6667, 0.3333, 0.0705], ["N", 0.8333, 0.6667, 0.0705], ["N", 0.8333, 0.1667, 0.0705], ["Ga", 0.0, 0.5, 0.1131], ["Ga", 0.1667, 0.8333, 0.1131], ["Ga", 0.0, 0.0, 0.1131], ["Ga", 0.1667, 0.3333, 0.1131], ["Ga", 0.3333, 0.6667, 0.1131], ["Ga", 0.3333, 0.1667, 0.1131], ["Ga", 0.5, 0.5, 0.1131], ["Ga", 0.6667, 0.8333, 0.1131], ["Ga", 0.5, 0.0, 0.1131], ["Ga", 0.6667, 0.3333, 0.1131], ["Ga", 0.8333, 0.6667, 0.1131], ["Ga", 0.8333, 0.1667, 0.1131], ["N", 0.1667, 0.6667, 0.127], ["N", 0.3333, 1.0, 0.127], ["N", 0.1667, 0.1667, 0.127], ["N", 0.3333, 0.5, 0.127], ["N", 0.5, 0.8333, 0.127], ["N", 0.5, 0.3333, 0.127], ["N", 0.6667, 0.6667, 0.127], ["N", 0.8333, 1.0, 0.127], ["N", 0.6667, 0.1667, 0.127], ["N", 0.8333, 0.5, 0.127], ["N", 0.0, 0.8333, 0.127], ["N", 1.0, 0.3333, 0.127], ["Ga", 0.1667, 0.6667, 0.1697], ["Ga", 0.3333, 1.0, 0.1697], ["Ga", 0.1667, 0.1667, 0.1697], ["Ga", 0.3333, 0.5, 0.1697], ["Ga", 0.5, 0.8333, 0.1697], ["Ga", 0.5, 0.3333, 0.1697], ["Ga", 0.6667, 0.6667, 0.1697], ["Ga", 0.8333, 1.0, 0.1697], ["Ga", 0.6667, 0.1667, 0.1697], ["Ga", 0.8333, 0.5, 0.1697], ["Ga", 0.0, 0.8333, 0.1697], ["Ga", 1.0, 0.3333, 0.1697], ["N", 0.0, 0.5, 0.1836], ["N", 0.1667, 0.8333, 0.1836], ["N", 0.0, 0.0, 0.1836], ["N", 0.1667, 0.3333, 0.1836], ["N", 0.3333, 0.6667, 0.1836], ["N", 0.3333, 0.1667, 0.1836], ["N", 0.5, 0.5, 0.1836], ["N", 0.6667, 0.8333, 0.1836], ["N", 0.5, 0.0, 0.1836], ["N", 0.6667, 0.3333, 0.1836], ["N", 0.8333, 0.6667, 0.1836], ["N", 0.8333, 0.1667, 0.1836], ["Ga", 0.0, 0.5, 0.2262], ["Ga", 0.1667, 0.8333, 0.2262], ["Ga", 0.0, 0.0, 0.2262], ["Ga", 0.1667, 0.3333, 0.2262], ["Ga", 0.3333, 0.6667, 0.2262], ["Ga", 0.3333, 0.1667, 0.2262], ["Ga", 0.5, 0.5, 0.2262], ["Ga", 0.6667, 0.8333, 0.2262], ["Ga", 0.5, 0.0, 0.2262], ["Ga", 0.6667, 0.3333, 0.2262], ["Ga", 0.8333, 0.6667, 0.2262], ["Ga", 0.8333, 0.1667, 0.2262], ["N", 0.1667, 0.6667, 0.2401], ["N", 0.3333, 1.0, 0.2401], ["N", 0.1667, 0.1667, 0.2401], ["N", 0.3333, 0.5, 0.2401], ["N", 0.5, 0.8333, 0.2401], ["N", 0.5, 0.3333, 0.2401], ["N", 0.6667, 0.6667, 0.2401], ["N", 0.8333, 1.0, 0.2401], ["N", 0.6667, 0.1667, 0.2401], ["N", 0.8333, 0.5, 0.2401], ["N", 0.0, 0.8333, 0.2401], ["N", 1.0, 0.3333, 0.2401], ["H", 0.3333, 1.0, 0.2624], ["H", 0.1667, 0.1667, 0.2624], ["H", 0.3333, 0.5, 0.2624], ["H", 0.5, 0.8333, 0.2624], ["H", 0.6667, 0.6667, 0.2624], ["H", 0.6667, 0.1667, 0.2624], ["H", 0.8333, 0.5, 0.2624], ["H", 0.0, 0.8333, 0.2624], ["H", 1.0, 0.3333, 0.2624], ["O", 0.1634, 0.8378, 0.6524], ["In", 0.141, 0.4873, 0.6737], ["O", 0.0095, 0.8204, 0.9162], ["O", 0.3117, 0.1658, 0.9605], ["O", 0.6458, 0.0223, 0.7501], ["O", 0.44, 0.2367, 0.8448], ["O", 0.8443, 0.4942, 0.907], ["O", 0.1867, 0.1789, 0.7009], ["O", 0.4837, 0.3811, 0.7058], ["O", 0.4865, 0.4809, 0.6498], ["O", 0.5059, 0.7169, 0.7701], ["O", 0.3334, 0.996, 0.9102], ["O", 0.0064, 0.9737, 0.8251], ["Hf", 0.3444, 0.3338, 0.9333], ["O", 0.0249, 0.4987, 0.8655], ["In", 0.1433, 0.7156, 0.7634], ["O", 0.4045, 0.8066, 0.8205], ["O", 0.8019, 0.8176, 0.7616], ["Hf", 0.182, 0.0208, 0.6806], ["O", 0.0303, 0.1196, 0.756], ["O", 0.2784, 0.4516, 0.9119], ["In", 0.8151, 0.8092, 0.931], ["O", 0.9089, 0.2233, 0.8474], ["O", 0.513, 0.9852, 0.9601], ["Hf", 0.3235, 0.3465, 0.6772], ["In", 0.1092, 0.3366, 0.7387], ["Hf", 0.3361, 0.8266, 0.6763], ["O", 0.0793, 0.6254, 0.8062], ["O", 0.8388, 0.6814, 0.6513], ["O", 0.9072, 0.7234, 0.8643], ["O", 0.6867, 0.8009, 0.8473], ["Hf", 0.7103, 0.5911, 0.8558], ["Hf", 0.2294, 0.668, 0.8368], ["O", 0.7907, 0.3671, 0.802], ["Hf", 0.5152, 0.9084, 0.7859], ["O", 0.9396, 0.2905, 0.7676], ["O", 0.6346, 0.1445, 0.7018], ["In", 0.9817, 0.3823, 0.8109], ["O", 0.3213, 0.2636, 0.791], ["Hf", 0.8354, 0.8519, 0.6782], ["O", 0.1598, 0.3192, 0.9601], ["In", 0.8454, 0.0101, 0.8372], ["O", 0.3311, 0.9853, 0.7], ["Hf", 0.0195, 0.6681, 0.8912], ["O", 0.1523, 0.7843, 0.8547], ["O", 0.8089, 0.9732, 0.7081], ["In", 0.1724, 0.0702, 0.7734], ["Hf", 0.9999, 0.1612, 0.9322], ["O", 0.7221, 0.9395, 0.7971], ["In", 0.7947, 0.6527, 0.7375], ["O", 0.611, 0.2887, 0.7465], ["Hf", 0.1593, 0.4079, 0.8737], ["O", 0.6925, 0.1879, 0.9106], ["O", 0.1839, 0.4566, 0.8262], ["Hf", 0.4907, 0.0766, 0.735], ["O", 0.5335, 0.538, 0.8283], ["O", 0.3004, 0.665, 0.6491], ["O", 0.6609, 0.6439, 0.8979], ["O", 0.3286, 0.6751, 0.9603], ["Hf", 0.6779, 0.0242, 0.9339], ["O", 0.8118, 0.1602, 0.6528], ["O", 0.7222, 0.4191, 0.8579], ["O", 0.3121, 0.1715, 0.652], ["In", 0.6016, 0.2346, 0.8201], ["Hf", 0.3483, 0.834, 0.9342], ["O", 0.9876, 0.3508, 0.7043], ["Hf", 0.3567, 0.3467, 0.8294], ["O", 0.7958, 0.6446, 0.9582], ["O", 0.6687, 0.3309, 0.962], ["O", 0.0078, 0.9853, 0.6529], ["O", 0.5046, 0.0812, 0.789], ["O", 0.3635, 0.8525, 0.754], ["Hf", 0.3781, 0.6415, 0.7341], ["O", 0.6712, 0.3459, 0.6511], ["O", 0.6829, 0.8534, 0.9578], ["In", 0.8175, 0.3789, 0.7563], ["O", 0.702, 0.6772, 0.7013], ["Hf", 0.8182, 0.3153, 0.8783], ["O", 0.8062, 0.6736, 0.8142], ["O", 0.4894, 0.9664, 0.6502], ["O", 0.3304, 0.6109, 0.8674], ["O", 0.329, 0.4344, 0.7487], ["In", 0.5353, 0.73, 0.8802], ["Hf", 0.6834, 0.4637, 0.9348], ["In", 0.8051, 0.3127, 0.6795], ["O", 0.3454, 0.1362, 0.7459], ["O", 0.1168, 0.8714, 0.7847], ["O", 0.8336, 0.9998, 0.9115], ["Hf", 0.9922, 0.667, 0.6782], ["O", 0.6169, 0.538, 0.7664], ["Hf", 0.4553, 0.3514, 0.7492], ["O", 0.9978, 0.31, 0.9053], ["In", 0.6505, 0.4962, 0.6752], ["O", 0.1756, 0.345, 0.6496], ["O", 0.6349, 0.1511, 0.8578], ["In", 0.656, 0.9915, 0.6793], ["In", 0.1513, 0.5012, 0.9395], ["O", 0.5179, 0.8653, 0.9089], ["O", 0.212, 0.8648, 0.9611], ["O", 0.19, 0.5649, 0.7497], ["Hf", 0.6543, 0.7025, 0.7945], ["O", 0.8484, 0.1531, 0.9601], ["O", 0.306, 0.502, 0.6986], ["In", 0.4881, 0.1613, 0.8855], ["O", 0.9309, 0.5964, 0.7527], ["O", 0.5023, 0.4715, 0.9584], ["Hf", 0.8189, 0.004, 0.7524], ["O", 0.217, 0.2789, 0.86], ["O", 0.0015, 0.8365, 0.6994], ["Hf", 0.0123, 0.7974, 0.8241], ["O", 0.1863, 0.6793, 0.912], ["O", 0.1568, 0.6743, 0.6974], ["O", 0.5005, 0.3312, 0.9099], ["O", 0.6903, 0.8502, 0.6516], ["O", 0.1674, 0.1553, 0.9147], ["O", 0.0038, 0.9954, 0.9585], ["O", 0.4699, 0.8089, 0.7032], ["Hf", 0.1736, 0.9916, 0.9346], ["O", 0.9832, 0.5074, 0.6505], ["O", 0.8254, 0.5073, 0.6991], ["O", 0.9957, 0.5011, 0.9612]]}, "structure_after_r2scan": {"lattice_angstrom": [[9.567, 5.524, 0.0], [-9.567, 5.524, 0.0], [0.0, 0.0, 45.926]], "sites_fractional": [["Ga", 0.9954, 0.5017, 0.6098], ["Ga", 0.1647, 0.8337, 0.6113], ["Ga", 0.0008, 0.0014, 0.6123], ["Ga", 0.1638, 0.3337, 0.6104], ["Ga", 0.329, 0.6649, 0.6107], ["Ga", 0.3321, 0.169, 0.6115], ["Ga", 0.4957, 0.4992, 0.6104], ["Ga", 0.6664, 0.8345, 0.6115], ["Ga", 0.4989, 0.9977, 0.6111], ["Ga", 0.6628, 0.3338, 0.611], ["Ga", 0.8328, 0.669, 0.6107], ["Ga", 0.8295, 0.1658, 0.6126], ["N", 0.163, 0.6678, 0.5966], ["N", 0.3322, 0.001, 0.598], ["N", 0.1645, 0.1669, 0.5972], ["N", 0.3306, 0.5003, 0.5965], ["N", 0.499, 0.8306, 0.597], ["N", 0.4969, 0.333, 0.5967], ["N", 0.6649, 0.6671, 0.5976], ["N", 0.8342, 0.0018, 0.5979], ["N", 0.6637, 0.1664, 0.5975], ["N", 0.8296, 0.5016, 0.5966], ["N", 0.9996, 0.835, 0.5972], ["N", 0.9956, 0.3335, 0.5977], ["Ga", 0.1663, 0.6671, 0.5543], ["Ga", 0.3333, 0.0003, 0.555], ["Ga", 0.1662, 0.1664, 0.5547], ["Ga", 0.3331, 0.5002, 0.5543], ["Ga", 0.5001, 0.8328, 0.5546], ["Ga", 0.4996, 0.333, 0.5545], ["Ga", 0.6665, 0.6669, 0.5547], ["Ga", 0.8339, 0.0006, 0.5551], ["Ga", 0.6665, 0.1667, 0.5549], ["Ga", 0.8327, 0.5003, 0.5543], ["Ga", 0.0002, 0.8338, 0.5547], ["Ga", 0.9991, 0.3329, 0.5548], ["N", 0.0, 0.5, 0.5404], ["N", 0.1667, 0.8333, 0.5404], ["N", 0.0, 0.0, 0.5404], ["N", 0.1667, 0.3333, 0.5404], ["N", 0.3333, 0.6667, 0.5404], ["N", 0.3333, 0.1667, 0.5404], ["N", 0.5, 0.5, 0.5404], ["N", 0.6667, 0.8333, 0.5404], ["N", 0.5, 0.0, 0.5404], ["N", 0.6667, 0.3333, 0.5404], ["N", 0.8333, 0.6667, 0.5404], ["N", 0.8333, 0.1667, 0.5404], ["Ga", 0.0, 0.5, 0.4978], ["Ga", 0.1667, 0.8333, 0.4978], ["Ga", 0.0, 0.0, 0.4978], ["Ga", 0.1667, 0.3333, 0.4978], ["Ga", 0.3333, 0.6667, 0.4978], ["Ga", 0.3333, 0.1667, 0.4978], ["Ga", 0.5, 0.5, 0.4978], ["Ga", 0.6667, 0.8333, 0.4978], ["Ga", 0.5, 0.0, 0.4978], ["Ga", 0.6667, 0.3333, 0.4978], ["Ga", 0.8333, 0.6667, 0.4978], ["Ga", 0.8333, 0.1667, 0.4978], ["N", 0.1667, 0.6667, 0.4839], ["N", 0.3333, 1.0, 0.4839], ["N", 0.1667, 0.1667, 0.4839], ["N", 0.3333, 0.5, 0.4839], ["N", 0.5, 0.8333, 0.4839], ["N", 0.5, 0.3333, 0.4839], ["N", 0.6667, 0.6667, 0.4839], ["N", 0.8333, 1.0, 0.4839], ["N", 0.6667, 0.1667, 0.4839], ["N", 0.8333, 0.5, 0.4839], ["N", 0.0, 0.8333, 0.4839], ["N", 1.0, 0.3333, 0.4839], ["Ga", 0.1667, 0.6667, 0.4413], ["Ga", 0.3333, 1.0, 0.4413], ["Ga", 0.1667, 0.1667, 0.4413], ["Ga", 0.3333, 0.5, 0.4413], ["Ga", 0.5, 0.8333, 0.4413], ["Ga", 0.5, 0.3333, 0.4413], ["Ga", 0.6667, 0.6667, 0.4413], ["Ga", 0.8333, 1.0, 0.4413], ["Ga", 0.6667, 0.1667, 0.4413], ["Ga", 0.8333, 0.5, 0.4413], ["Ga", 0.0, 0.8333, 0.4413], ["Ga", 1.0, 0.3333, 0.4413], ["N", 0.0, 0.5, 0.4273], ["N", 0.1667, 0.8333, 0.4273], ["N", 0.0, 0.0, 0.4273], ["N", 0.1667, 0.3333, 0.4273], ["N", 0.3333, 0.6667, 0.4273], ["N", 0.3333, 0.1667, 0.4273], ["N", 0.5, 0.5, 0.4273], ["N", 0.6667, 0.8333, 0.4273], ["N", 0.5, 0.0, 0.4273], ["N", 0.6667, 0.3333, 0.4273], ["N", 0.8333, 0.6667, 0.4273], ["N", 0.8333, 0.1667, 0.4273], ["Ga", 0.0, 0.5, 0.3847], ["Ga", 0.1667, 0.8333, 0.3847], ["Ga", 0.0, 0.0, 0.3847], ["Ga", 0.1667, 0.3333, 0.3847], ["Ga", 0.3333, 0.6667, 0.3847], ["Ga", 0.3333, 0.1667, 0.3847], ["Ga", 0.5, 0.5, 0.3847], ["Ga", 0.6667, 0.8333, 0.3847], ["Ga", 0.5, 0.0, 0.3847], ["Ga", 0.6667, 0.3333, 0.3847], ["Ga", 0.8333, 0.6667, 0.3847], ["Ga", 0.8333, 0.1667, 0.3847], ["N", 0.1667, 0.6667, 0.3708], ["N", 0.3333, 1.0, 0.3708], ["N", 0.1667, 0.1667, 0.3708], ["N", 0.3333, 0.5, 0.3708], ["N", 0.5, 0.8333, 0.3708], ["N", 0.5, 0.3333, 0.3708], ["N", 0.6667, 0.6667, 0.3708], ["N", 0.8333, 1.0, 0.3708], ["N", 0.6667, 0.1667, 0.3708], ["N", 0.8333, 0.5, 0.3708], ["N", 0.0, 0.8333, 0.3708], ["N", 1.0, 0.3333, 0.3708], ["H", 0.3333, 1.0, 0.3486], ["H", 0.1667, 0.1667, 0.3486], ["H", 0.3333, 0.5, 0.3486], ["H", 0.5, 0.8333, 0.3486], ["H", 0.6667, 0.6667, 0.3486], ["H", 0.6667, 0.1667, 0.3486], ["H", 0.8333, 0.5, 0.3486], ["H", 0.0, 0.8333, 0.3486], ["H", 1.0, 0.3333, 0.3486], ["Ga", 0.0009, 0.5007, 0.9996], ["Ga", 0.173, 0.834, 0.0006], ["Ga", 0.0014, 0.9994, 0.9995], ["Ga", 0.1672, 0.3309, 0.0008], ["Ga", 0.3367, 0.6684, 0.0005], ["Ga", 0.3361, 0.1681, 0.0001], ["Ga", 0.5037, 0.4986, 0.9985], ["Ga", 0.6695, 0.8345, 0.9978], ["Ga", 0.5043, 0.0007, 0.0007], ["Ga", 0.6696, 0.3326, 0.0012], ["Ga", 0.832, 0.6634, 0.9986], ["Ga", 0.8389, 0.168, 0.0003], ["N", 0.1698, 0.6677, 0.0143], ["N", 0.3389, 0.0032, 0.0141], ["N", 0.1673, 0.1647, 0.0142], ["N", 0.3364, 0.4994, 0.0128], ["N", 0.5043, 0.8336, 0.0138], ["N", 0.5017, 0.3333, 0.0142], ["N", 0.6672, 0.6672, 0.0128], ["N", 0.8359, 0.999, 0.0137], ["N", 0.6714, 0.1661, 0.0139], ["N", 0.8352, 0.5017, 0.0142], ["N", 0.0015, 0.8312, 0.0123], ["N", 0.0028, 0.3339, 0.0142], ["Ga", 0.1669, 0.6666, 0.0565], ["Ga", 0.3344, 0.0009, 0.0566], ["Ga", 0.1665, 0.1662, 0.0565], ["Ga", 0.3342, 0.5, 0.056], ["Ga", 0.5011, 0.8333, 0.0563], ["Ga", 0.5, 0.3335, 0.0564], ["Ga", 0.6666, 0.667, 0.0557], ["Ga", 0.8334, 0.9995, 0.0561], ["Ga", 0.6674, 0.1666, 0.0565], ["Ga", 0.834, 0.5009, 0.0564], ["Ga", 0.9997, 0.8327, 0.0558], ["Ga", 0.0002, 0.3335, 0.0565], ["N", 0.0, 0.5, 0.0705], ["N", 0.1667, 0.8333, 0.0705], ["N", 0.0, 0.0, 0.0705], ["N", 0.1667, 0.3333, 0.0705], ["N", 0.3333, 0.6667, 0.0705], ["N", 0.3333, 0.1667, 0.0705], ["N", 0.5, 0.5, 0.0705], ["N", 0.6667, 0.8333, 0.0705], ["N", 0.5, 0.0, 0.0705], ["N", 0.6667, 0.3333, 0.0705], ["N", 0.8333, 0.6667, 0.0705], ["N", 0.8333, 0.1667, 0.0705], ["Ga", 0.0, 0.5, 0.1131], ["Ga", 0.1667, 0.8333, 0.1131], ["Ga", 0.0, 0.0, 0.1131], ["Ga", 0.1667, 0.3333, 0.1131], ["Ga", 0.3333, 0.6667, 0.1131], ["Ga", 0.3333, 0.1667, 0.1131], ["Ga", 0.5, 0.5, 0.1131], ["Ga", 0.6667, 0.8333, 0.1131], ["Ga", 0.5, 0.0, 0.1131], ["Ga", 0.6667, 0.3333, 0.1131], ["Ga", 0.8333, 0.6667, 0.1131], ["Ga", 0.8333, 0.1667, 0.1131], ["N", 0.1667, 0.6667, 0.127], ["N", 0.3333, 1.0, 0.127], ["N", 0.1667, 0.1667, 0.127], ["N", 0.3333, 0.5, 0.127], ["N", 0.5, 0.8333, 0.127], ["N", 0.5, 0.3333, 0.127], ["N", 0.6667, 0.6667, 0.127], ["N", 0.8333, 1.0, 0.127], ["N", 0.6667, 0.1667, 0.127], ["N", 0.8333, 0.5, 0.127], ["N", 0.0, 0.8333, 0.127], ["N", 1.0, 0.3333, 0.127], ["Ga", 0.1667, 0.6667, 0.1697], ["Ga", 0.3333, 1.0, 0.1697], ["Ga", 0.1667, 0.1667, 0.1697], ["Ga", 0.3333, 0.5, 0.1697], ["Ga", 0.5, 0.8333, 0.1697], ["Ga", 0.5, 0.3333, 0.1697], ["Ga", 0.6667, 0.6667, 0.1697], ["Ga", 0.8333, 1.0, 0.1697], ["Ga", 0.6667, 0.1667, 0.1697], ["Ga", 0.8333, 0.5, 0.1697], ["Ga", 0.0, 0.8333, 0.1697], ["Ga", 1.0, 0.3333, 0.1697], ["N", 0.0, 0.5, 0.1836], ["N", 0.1667, 0.8333, 0.1836], ["N", 0.0, 0.0, 0.1836], ["N", 0.1667, 0.3333, 0.1836], ["N", 0.3333, 0.6667, 0.1836], ["N", 0.3333, 0.1667, 0.1836], ["N", 0.5, 0.5, 0.1836], ["N", 0.6667, 0.8333, 0.1836], ["N", 0.5, 0.0, 0.1836], ["N", 0.6667, 0.3333, 0.1836], ["N", 0.8333, 0.6667, 0.1836], ["N", 0.8333, 0.1667, 0.1836], ["Ga", 0.0, 0.5, 0.2262], ["Ga", 0.1667, 0.8333, 0.2262], ["Ga", 0.0, 0.0, 0.2262], ["Ga", 0.1667, 0.3333, 0.2262], ["Ga", 0.3333, 0.6667, 0.2262], ["Ga", 0.3333, 0.1667, 0.2262], ["Ga", 0.5, 0.5, 0.2262], ["Ga", 0.6667, 0.8333, 0.2262], ["Ga", 0.5, 0.0, 0.2262], ["Ga", 0.6667, 0.3333, 0.2262], ["Ga", 0.8333, 0.6667, 0.2262], ["Ga", 0.8333, 0.1667, 0.2262], ["N", 0.1667, 0.6667, 0.2401], ["N", 0.3333, 1.0, 0.2401], ["N", 0.1667, 0.1667, 0.2401], ["N", 0.3333, 0.5, 0.2401], ["N", 0.5, 0.8333, 0.2401], ["N", 0.5, 0.3333, 0.2401], ["N", 0.6667, 0.6667, 0.2401], ["N", 0.8333, 1.0, 0.2401], ["N", 0.6667, 0.1667, 0.2401], ["N", 0.8333, 0.5, 0.2401], ["N", 0.0, 0.8333, 0.2401], ["N", 1.0, 0.3333, 0.2401], ["H", 0.3333, 1.0, 0.2624], ["H", 0.1667, 0.1667, 0.2624], ["H", 0.3333, 0.5, 0.2624], ["H", 0.5, 0.8333, 0.2624], ["H", 0.6667, 0.6667, 0.2624], ["H", 0.6667, 0.1667, 0.2624], ["H", 0.8333, 0.5, 0.2624], ["H", 0.0, 0.8333, 0.2624], ["H", 1.0, 0.3333, 0.2624], ["O", 0.1629, 0.8339, 0.6527], ["In", 0.1302, 0.4816, 0.6749], ["O", 0.0117, 0.8246, 0.9163], ["O", 0.3143, 0.1698, 0.96], ["O", 0.6503, 0.0301, 0.7497], ["O", 0.4511, 0.2322, 0.8455], ["O", 0.8412, 0.499, 0.9059], ["O", 0.1894, 0.1747, 0.7009], ["O", 0.4826, 0.3917, 0.7062], ["O", 0.4829, 0.4836, 0.6504], ["O", 0.5113, 0.7262, 0.772], ["O", 0.3373, 0.9986, 0.9102], ["O", 0.0107, 0.9816, 0.8254], ["Hf", 0.348, 0.3362, 0.932], ["O", 0.0285, 0.5078, 0.8667], ["In", 0.1486, 0.7267, 0.7634], ["O", 0.412, 0.8201, 0.8213], ["O", 0.8073, 0.8324, 0.7632], ["Hf", 0.1863, 0.0191, 0.6803], ["O", 0.0431, 0.1271, 0.7544], ["O", 0.2802, 0.4525, 0.9106], ["In", 0.8174, 0.8121, 0.9305], ["O", 0.923, 0.2388, 0.847], ["O", 0.5176, 0.9881, 0.9601], ["Hf", 0.3203, 0.3439, 0.6775], ["In", 0.1204, 0.342, 0.7387], ["Hf", 0.3352, 0.8203, 0.6771], ["O", 0.0825, 0.6455, 0.8068], ["O", 0.8392, 0.682, 0.6518], ["O", 0.913, 0.7298, 0.8642], ["O", 0.6886, 0.8076, 0.8451], ["Hf", 0.7186, 0.5941, 0.8557], ["Hf", 0.2348, 0.6802, 0.8367], ["O", 0.7992, 0.3774, 0.796], ["Hf", 0.5221, 0.9213, 0.7865], ["O", 0.9416, 0.2812, 0.7666], ["O", 0.6305, 0.1409, 0.7002], ["In", 0.9834, 0.3932, 0.8083], ["O", 0.3376, 0.2704, 0.7911], ["Hf", 0.8403, 0.8573, 0.679], ["O", 0.1637, 0.3222, 0.9597], ["In", 0.8539, 0.0229, 0.8371], ["O", 0.3318, 0.9818, 0.7003], ["Hf", 0.0235, 0.6735, 0.8911], ["O", 0.159, 0.7947, 0.8558], ["O", 0.813, 0.9791, 0.7087], ["In", 0.1847, 0.0809, 0.7725], ["Hf", 0.0042, 0.166, 0.9319], ["O", 0.7307, 0.9583, 0.7975], ["In", 0.8004, 0.6649, 0.7406], ["O", 0.6232, 0.2985, 0.7442], ["Hf", 0.1604, 0.4125, 0.8716], ["O", 0.694, 0.1906, 0.9103], ["O", 0.1792, 0.4708, 0.8256], ["Hf", 0.4968, 0.0838, 0.7345], ["O", 0.5402, 0.5397, 0.8301], ["O", 0.2956, 0.6573, 0.6499], ["O", 0.6651, 0.651, 0.8969], ["O", 0.3325, 0.6785, 0.9602], ["Hf", 0.6806, 0.0265, 0.9336], ["O", 0.811, 0.1599, 0.6526], ["O", 0.7349, 0.4236, 0.8546], ["O", 0.3137, 0.1734, 0.6518], ["In", 0.6226, 0.2485, 0.8192], ["Hf", 0.3518, 0.8371, 0.9342], ["O", 0.9686, 0.3549, 0.708], ["Hf", 0.3731, 0.3433, 0.8303], ["O", 0.7978, 0.6469, 0.958], ["O", 0.6711, 0.3334, 0.9618], ["O", 0.0098, 0.9857, 0.6528], ["O", 0.5112, 0.0933, 0.789], ["O", 0.3692, 0.8591, 0.7545], ["Hf", 0.3799, 0.6429, 0.7372], ["O", 0.664, 0.3482, 0.6507], ["O", 0.6859, 0.8557, 0.9576], ["In", 0.8384, 0.3844, 0.7483], ["O", 0.7121, 0.6832, 0.7026], ["Hf", 0.8269, 0.3211, 0.8781], ["O", 0.813, 0.6817, 0.8145], ["O", 0.4867, 0.959, 0.6503], ["O", 0.3322, 0.6172, 0.8668], ["O", 0.3438, 0.4465, 0.7512], ["In", 0.5388, 0.734, 0.8788], ["Hf", 0.6844, 0.4661, 0.9348], ["In", 0.796, 0.3109, 0.6777], ["O", 0.3559, 0.147, 0.745], ["O", 0.1194, 0.8817, 0.7842], ["O", 0.8373, 0.0043, 0.9112], ["Hf", 0.9893, 0.666, 0.6796], ["O", 0.6246, 0.5491, 0.7683], ["Hf", 0.4703, 0.3624, 0.75], ["O", 0.0006, 0.3123, 0.9045], ["In", 0.6497, 0.5018, 0.6758], ["O", 0.1704, 0.3434, 0.6503], ["O", 0.6508, 0.1569, 0.8567], ["In", 0.656, 0.9879, 0.6794], ["In", 0.1572, 0.5048, 0.9387], ["O", 0.5209, 0.8692, 0.9083], ["O", 0.2147, 0.8685, 0.9609], ["O", 0.1919, 0.5679, 0.753], ["Hf", 0.663, 0.7193, 0.7967], ["O", 0.851, 0.1556, 0.9597], ["O", 0.2771, 0.4791, 0.7024], ["In", 0.4992, 0.1592, 0.8857], ["O", 0.9431, 0.6065, 0.7492], ["O", 0.5033, 0.4734, 0.9579], ["Hf", 0.8291, 0.0222, 0.753], ["O", 0.223, 0.2872, 0.8578], ["O", 0.0058, 0.8404, 0.6995], ["Hf", 0.0194, 0.8057, 0.8244], ["O", 0.1892, 0.6841, 0.9123], ["O", 0.1544, 0.6715, 0.6981], ["O", 0.5047, 0.3334, 0.9091], ["O", 0.693, 0.8494, 0.6519], ["O", 0.17, 0.1579, 0.9141], ["O", 0.0076, 0.9998, 0.9583], ["O", 0.4663, 0.7965, 0.7036], ["Hf", 0.1772, 0.9954, 0.9342], ["O", 0.9798, 0.5064, 0.6507], ["O", 0.8209, 0.5015, 0.6987], ["O", 0.9994, 0.4996, 0.9607]]}, "definitions": "The barrier for holes is the channel's valence edge less the insulator's, and that for electrons is the insulator's conduction edge less the channel's. By our own rule, the glass's valence edge passes over one filled level for every 20 anions, which in oxides usually puts it 0.2 to 0.7 eV under the highest, and with nitrogen can put it further. Its conduction edge passes over up to as many empty levels that are spread over fewer than ten atoms.", "run_times": ["r²SCAN and HSE06 on the channel's crystal (4 atoms): 11 s on 16 vCPUs (Intel Xeon).", "melt, quench and vibrations of the glass with PET-MAD, 6 runs (112 atoms): 2,584 to 2,791 s each on 4 vCPUs (AMD EPYC).", "r²SCAN relaxation of the glass in the DFT code, 6 runs (112 atoms): 167 to 700 s each on 16 vCPUs (AMD EPYC, Intel Xeon).", "levels of the glass in the DFT code, once with HSE06 and twice with dielectric-dependent PBE0, 6 runs (112 atoms): 450 to 1,529 s each on 16 vCPUs (AMD EPYC, Intel Xeon).", "melt and quench of the insulator on the channel with PET-MAD, 10 runs (289 atoms): 1,166 to 2,206 s each on 16 vCPUs (AMD EPYC).", "r²SCAN relaxation of the stack in the DFT code, 10 runs (379 atoms): 403 to 1,829 s each on 16 vCPUs (AMD EPYC, Intel Xeon)."]}